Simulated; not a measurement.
{"formula": "Fe15O16", "space_group": "P1", "property": "Bader charges", "method": {"name": "r²SCAN+U (U = 2.5 eV on Fe), with Bader's analysis of the density", "program": "our DFT code", "known_error": "In our tests on over 100 crystals, our DFT code's and VASP's mean charges of an element differed by 0.01 e in the median, and by about 0.3 e at most, in perchlorates, where our DFT code's match a calculation with all the electrons."}, "notes": ["Sites are numbered by element in the order of the structure's list, and are given only where an element's atoms differ by 0.05 e or more.", "A Bader charge is not an oxidation state: in a salt it's usually smaller, and in an alloy it also counts how the atoms share the space.", "Our own script averages the atoms' charges, and gives any maximum of the density on a bond between two like atoms of a non-metal or metalloid to those atoms.", "The remaining notes are on the crystal's structure and ground state.", "In our tests on oxides, the gap in r²SCAN with a U missed measured ones by 0.5 eV on average, and was about as often too wide as too narrow.", "r²SCAN+U can choose the wrong magnetic order, or give one to a crystal that really has none."], "caution": "The crystal's structure or ground state is in some doubt; see the notes after the results.", "structure": {"cell": {"a": 6.204, "b": 6.201, "c": 8.584, "alpha": 89.84, "beta": 90.15, "gamma": 90.98}, "sites": [["Fe", "1a", 0, 0, 0], ["Fe", "1a", -0.0027, 0.4989, 0.0013], ["Fe", "1a", 0.0027, 0.4975, 0.4934], ["Fe", "1a", 0.0101, 0.995, 0.5019], ["Fe", "1a", 0.1758, 0.2637, 0.7639], ["Fe", "1a", 0.2615, 0.7566, 0.7471], ["Fe", "1a", 0.2622, 0.7615, 0.2438], ["Fe", "1a", 0.2614, 0.2477, 0.2522], ["Fe", "1a", 0.4936, 0.5834, 0.4867], ["Fe", "1a", 0.5067, 0.4952, 0.9919], ["Fe", "1a", 0.5118, 0.009, -0.0087], ["Fe", "1a", 0.533, 0.2203, 0.6229], ["Fe", "1a", 0.7463, 0.2439, 0.2535], ["Fe", "1a", 0.7552, 0.7571, 0.2426], ["Fe", "1a", 0.7636, 0.748, 0.7479], ["O", "1a", 0.0168, 0.0125, 0.2398], ["O", "1a", 0.0088, 0.5308, 0.7331], ["O", "1a", 0.0164, 0.99, 0.7603], ["O", "1a", 0.0205, 0.5073, 0.261], ["O", "1a", 0.2203, 0.7444, 0.4957], ["O", "1a", 0.2557, 0.7163, -0.0049], ["O", "1a", 0.2456, 0.2618, 0.518], ["O", "1a", 0.2565, 0.2484, 0.9862], ["O", "1a", 0.4964, 0.9917, 0.2256], ["O", "1a", 0.5083, 0.498, 0.7269], ["O", "1a", 0.4947, 0.4898, 0.2634], ["O", "1a", 0.5207, 0.9688, 0.7533], ["O", "1a", 0.7556, 0.7491, 0.0048], ["O", "1a", 0.7551, 0.2767, 0.0191], ["O", "1a", 0.7781, 0.7253, 0.4843], ["O", "1a", 0.7879, 0.2406, 0.4915]], "relaxed_in": "r²SCAN+U (U = 2.5 eV on Fe)", "starting_structure": "a calculated one from the Materials Project"}, "values": {"mean_charges_e": {"Fe": 1.47, "O": -1.38}, "charges_of_unlike_sites_e": {"Fe1": 1.42, "Fe2": 1.43, "Fe3": 1.87, "Fe4": 1.45, "Fe5": 1.41, "Fe6": 1.44, "Fe7": 1.43, "Fe8": 1.44, "Fe9": 1.41, "Fe10": 1.43, "Fe11": 1.43, "Fe12": 1.63, "Fe13": 1.43, "Fe14": 1.42, "Fe15": 1.45, "O1": -1.42, "O2": -1.37, "O3": -1.37, "O4": -1.39, "O5": -1.36, "O6": -1.41, "O7": -1.36, "O8": -1.39, "O9": -1.39, "O10": -1.34, "O11": -1.4, "O12": -1.36, "O13": -1.41, "O14": -1.39, "O15": -1.36, "O16": -1.35}, "mean_basin_volumes_Å3": {"Fe": 9.2, "O": 12.0}}, "ground_state": {"method": "r²SCAN+U", "program": "our DFT code", "energy_above_hull_meV_per_atom": 59, "magnetic_order": "ferrimagnetic"}, "notes_on_the_results": {"notes": ["The remaining notes are on the crystal's structure and ground state.", "Started from a learned potential's guess instead, DFT relaxes the crystal into another form, with space group P-1 and 10.46 Å³ per atom, which is 25 meV per atom lower, and which the energy above the hull doesn't count.", "The lowest calculated mixture of competing phases rests on the fitted energy of Fe, with which that metal's compounds are usually off by 0.1 eV for each of its atoms, and seldom by over 0.3. Alloys and other metal-rich compounds of Fe are left out in r²SCAN+U, and one of them might lower the mixture."]}, "run_times": {"this_property": ["Our DFT code, r²SCAN+U single point with Bader charges (31 atoms, 108 k-points, spin-polarised): 4.2 min on 16 vCPUs (AMD EPYC)."]}}